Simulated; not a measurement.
{"formula": "Ba2In2Sn3", "space_group": "C2/m", "property": "electric field gradients and quadrupole couplings", "method": {"name": "r²SCAN", "program": "dft", "known_error": "In our tests on 74 crystals, 83 quadrupole couplings of various elements lay typically 10% from the measured ones, and within 25% four times in five, though small ones can be far off."}, "notes": ["The gradients are for atoms at rest. Vzz is the tensor's principal value of largest size. A coupling is the size of eQVzz/h, for the isotope's tabulated quadrupole moment Q (Stone, IAEA, INDC(NDS)-0833, 2021). A site's number counts its element's sites in the structure's order.", "Spin–orbit coupling is left out, which can move the gradients at and beside In and Sn. In our tests it moved some heavy elements' by next to nothing, and Bi's in Bi₂Se₃ by over half."], "caution": "Some of these results are doubtful; see the notes after them.", "structure": {"cell": {"a": 12.438, "b": 4.879, "c": 7.944, "beta": 109.17}, "sites": [["Ba", "4i", 0.3604, 0, 0.2151], ["In", "4i", 0.3376, 0, 0.7388], ["Sn", "2a", 0, 0, 0], ["Sn", "4i", 0.0976, 0, 0.4325]], "relaxed_in": "r²SCAN", "starting_structure": "a calculated one from the Alexandria database"}, "values": {"sites": {"Ba": {"Vzz_1e21_V_per_m2": 3.56, "asymmetry": 0.81, "isotope": "137Ba", "quadrupole_coupling_size_MHz": 20.3, "highest_NQR_line_MHz": 11.2}, "In": {"Vzz_1e21_V_per_m2": -6.59, "asymmetry": 0.38, "Vzz_axis": "at 54° to its shortest bond (to Sn)", "isotope": "115In", "quadrupole_coupling_size_MHz": 123, "highest_NQR_line_MHz": 20.3}, "Sn1": {"Vzz_1e21_V_per_m2": -24.2, "asymmetry": 0.82}, "Sn2": {"Vzz_1e21_V_per_m2": -9.41, "asymmetry": 0.43}}}, "ground_state": {"method": "r²SCAN", "program": "dft", "energy_above_hull_meV_per_atom": 77, "magnetic_order": "none"}, "notes_on_the_results": {"notes": ["By Löwdin's projections, In's p orbital along the axis of Vzz holds 0.73 electrons, and the two across it 0.61 each on average. These counts move charge from anions to cations, so they compare only between sites with like neighbours, and to about 0.03 electron. In our tests an imbalance of under 0.2 electron followed the gradient poorly.", "At Ba, Sn1 and Sn2, a coarser mesh of k-points may change the gradient by up to a quarter, or by 0.04 × 10²¹ V/m² where it is small.", "Where the asymmetry is near 1, Vzz's sign and axis say little."]}, "run_times": {"this_property": ["r²SCAN single point with electric field gradients, 2 runs (7 atoms): 17 s (864 k-points) and 30 s (1,944 k-points) on 16 vCPUs (AMD EPYC).", "r²SCAN single point (7 atoms, 450 k-points): 16 s on 16 vCPUs (AMD EPYC).", "Together these used 17 vCPU-minutes."]}}